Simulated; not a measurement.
{"formula": "Sc2Ru5B4", "space_group": "Pbam", "property": "Mössbauer parameters", "of": {"nucleus": "99Ru"}, "method": {"name": "r²SCAN", "program": "dft", "known_error": "In our tests its isomer shifts missed 11 measured ones by 0.06 mm/s on average, of a range of 1.9."}, "notes": ["The parameters are for atoms at rest. Velocities are for the γ ray of 89.4 keV. The coupling is eQVzz, for the excited level's tabulated quadrupole moment Q of +231 mb (Stone, IAEA, INDC(NDS)-0833, 2021). A site's number counts its element's sites in the structure's order.", "The isomer shift is against Ru metal, from the density at the nucleus by a straight line that is fitted to the measured shifts of 11 sites. Four of those are complex ions, which we calculated in salts of our own choice. We haven't compared this nucleus's calculated couplings with measured ones."], "values": {"sites": {"Ru1": {"isomer_shift_mm_per_s": -0.17, "quadrupole_coupling_mm_per_s": -0.58, "Vzz_1e21_V_per_m2": -7.49, "asymmetry": 0.61, "Vzz_axis": "at 51° to its shortest bond (to B)"}, "Ru2": {"isomer_shift_mm_per_s": -0.18, "quadrupole_coupling_mm_per_s": -0.5, "Vzz_1e21_V_per_m2": -6.4, "asymmetry": 0.65, "Vzz_axis": "along b"}, "Ru3": {"isomer_shift_mm_per_s": -0.4, "quadrupole_coupling_mm_per_s": -0.47, "Vzz_1e21_V_per_m2": -6.01, "asymmetry": 0.07, "Vzz_axis": "at 63° to its shortest bond (to B)"}}, "mean_isomer_shift_mm_per_s": -0.26}, "structure": {"cell": {"a": 8.483, "b": 10.012, "c": 2.988}, "sites": [["Sc", "4g", 0.1572, 0.1808, 0], ["Ru", "2b", 0, 0, 0.5], ["Ru", "4h", 0.096, 0.7378, 0.5], ["Ru", "4h", 0.1605, 0.452, 0.5], ["B", "4g", 0.0356, 0.5887, 0], ["B", "4g", 0.1477, 0.8984, 0]], "relaxed_in": "r²SCAN", "starting_structure": "a calculated one from the Materials Project"}, "ground_state": {"method": "r²SCAN", "program": "dft", "energy_above_hull_meV_per_atom": 0, "magnetic_order": "none"}, "notes_on_the_results": {"notes": ["By Löwdin's projections, Ru1's d orbitals hold 7.31 electrons, and dxy + dx²−y² − (dxz + dyz)/2 − dz² is +0.04, with z along the axis of Vzz; Ru2's d orbitals hold 7.34 electrons, and dxy + dx²−y² − (dxz + dyz)/2 − dz² is +0.12, with z along the axis of Vzz; Ru3's d orbitals hold 7.19 electrons, and dxy + dx²−y² − (dxz + dyz)/2 − dz² is −0.32, with z along the axis of Vzz. These counts move charge from anions to cations, so they compare only between sites with like neighbours, and to about 0.03 electron. A positive imbalance makes Vzz more positive, but uneven p orbitals, which aren't counted, often outweigh it."]}, "run_times": {"this_property": ["r²SCAN single point with electric field gradients, 2 runs (22 atoms): 16 s (360 k-points) and 26 s (780 k-points) on 16 vCPUs (AMD EPYC).", "r²SCAN single point (22 atoms, 360 k-points): 20 s on 16 vCPUs (AMD EPYC).", "Together these used 17 vCPU-minutes."]}}